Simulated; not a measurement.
{"formula": "Tl2PbPaBr8", "space_group": "P2/m", "property": "relaxed structure and formation energy", "method": {"name": "r²SCAN+rVV10", "program": "dft", "known_error": "On compounds of Pa to Cm in our tests, with or without rVV10, it missed over 50 measured formation enthalpies by 0.07 to 0.08 eV per atom and 147 volumes by 2.2% on average. Its competing phases and elements may have used any of our builds. Put on one zero, their energies agreed within 0.13 meV per atom in nine of ten, but about one magnetic run in fifty ended in another state."}, "notes": ["DFT took every step of the relaxation. No distortion of lower symmetry was looked for, except any that an order of spins or orbitals brings, so the crystal may be unstable against one.", "The values with spin–orbit coupling rest on a further run, with no atom moved and the spins started along c. All the others leave it out. With Pa to Cm we haven't tested the coupling's effect on the formation energy against measurement, and it can differ much between functionals and between programs.", "The hull is built from a list of measured and predicted phases of these elements, in the same method. Most of those were relaxed by a learned potential and then loosely by DFT, which in a few left the potential's cell as it was.", "In our tests the cohesive energies of Th to Cm missed by up to 1 eV per atom.", "Without spin–orbit coupling, which lowers free atoms of Tl, Pb, Bi and Po, the cohesive energy is too high.", "A label such as Br1 counts that element's sites, in the structure's order.", "Our list of phases has no other structure of this formula, so none was compared.", "Few compounds of Pa have been made, so a missing competing phase is likelier than usual.", "A partly filled 5f shell has several states in r²SCAN, and a calculation can end in one that is up to 0.1 eV per atom above the lowest, with another gap and another ranking of the magnetic orders.", "The moments on protactinium are the spins alone, without the orbital moment, which opposes the spin and is usually as large or larger. The real moments on protactinium, and their order, may be quite different, or they may vanish.", "Protactinium has no stable isotope, so this crystal is radioactive.", "With spin–orbit coupling a gap in r²SCAN+rVV10 is usually too narrow, so it needn't be nearer the real one than the gap without.", "r²SCAN+rVV10 can choose the wrong magnetic order, or give one to a crystal that really has none."], "caution": "Some of these results are doubtful; see the notes after them.", "structure": {"cell": {"a": 6.636, "b": 8.864, "c": 7.791, "beta": 89.76}, "sites": [["Tl", "2i", 0, 0.2454, 0], ["Pb", "1g", 0.5, 0, 0.5], ["Pa", "1h", 0.5, 0.5, 0.5], ["Br", "2m", 0.2614, 0, 0.1811], ["Br", "2n", 0.2992, 0.5, 0.1906], ["Br", "4o", 0.2456, 0.2683, 0.6256]], "relaxed_in": "r²SCAN+rVV10", "before_relaxation": {"source": "a calculated one from the Alexandria database", "space_group": "P2/m", "cell": {"a": 7.225, "b": 9.065, "c": 7.65, "beta": 92.42}, "sites": [["Tl", "2i", 0, 0.2434, 0], ["Pb", "1g", 0.5, 0, 0.5], ["Pa", "1h", 0.5, 0.5, 0.5], ["Br", "2m", 0.2577, 0, 0.1743], ["Br", "2n", 0.2983, 0.5, 0.1842], ["Br", "4o", 0.2718, 0.2711, 0.6274]]}}, "values": {"formation_energy_eV_per_atom": -1.237, "energy_above_hull_meV_per_atom": 79, "cohesive_energy_eV_per_atom": 3.45, "band_gap_eV": 1.19, "gap_is_direct": false, "least_direct_gap_eV": 1.21, "density_g_per_cm3": 5.38, "volume_Å3_per_atom": 38.19, "magnetic_order": "ferromagnetic", "kind_of_order_is_decided_in_this_method": false, "net_moment_μB_per_formula_unit": 1.0, "formation_energy_with_spin_orbit_eV_per_atom": -1.183, "band_gap_with_spin_orbit_eV": 0.96, "dimensions_of_bonding": 3, "is_polar": false, "nearest_neighbours_Å": {"Pa–Br": 2.76, "Pb–Br": 2.95, "Tl–Br": 3.12}, "neighbours": {"Tl": "6 Br (2 at 3.12, 2 at 3.34 and 2 at 3.36 Å) [TlBr₆ octahedron, angles 82 to 100°]", "Pb": "6 Br (2 at 2.95 and 4 at 3.07 Å) [PbBr₆ octahedron, angles 79 to 101°]", "Pa": "6 Br (2 at 2.76 and 4 at 2.83 Å) [PaBr₆ octahedron, angles 87 to 93°]", "Br1": "1 Pb at 2.95 Å and 2 Tl at 3.12 Å", "Br2": "1 Pa at 2.76 Å and 2 Tl at 3.36 Å", "Br3": "1 Pa at 2.83 Å, 1 Pb at 3.07 Å and 1 Tl at 3.34 Å"}, "lowest_mixture_of_other_formulas": [{"formula": "Tl2PaBr6", "space_group": "P2_1/c", "share_of_atoms": 0.75, "formation_energy_eV_per_atom": -1.403, "structure_is_from": "Alexandria"}, {"formula": "PbBr2", "space_group": "Pnma", "share_of_atoms": 0.25, "formation_energy_eV_per_atom": -1.055, "structure_is_from": "the Materials Project"}], "energy_above_that_mixture_meV_per_atom": 79}, "notes_on_the_results": {"notes": ["The lowest orders that were compared lie within 1 meV per magnetic atom of each other, so in this method the crystal would order only below about 10 K, if at all, unless other pairs of spins couple more strongly.", "Through its 6 Br, Tl shares edges with 2 Tl, and corners with 4 Pb and 4 Pa. Through its 6 Br, Pb shares edges with 2 Pa, and corners with 8 Tl. Through its 6 Br, Pa shares edges with 2 Pb, and corners with 8 Tl.", "The formation energy is relative to hcp Tl, fcc Pb, tetragonal Pa and solid Br₂.", "The magnetic order is undecided, since the lowest states are too close to rank with confidence.", "The band gap is indirect, from the zone-boundary point k = (0, 0.5, 0.5) to the zone-boundary point k = (0.5, 0, 0.5). Both edges of the gap belong to the majority spin. The least direct gap within one spin lies at the zone-boundary point k = (0.5, 0, 0.5). r²SCAN puts the filled 5f levels of protactinium too high and the empty ones too low, so the real gap may be much wider than r²SCAN's, as it was by 1.5 to 2 eV in our tests of three dioxides. Here k is in the reciprocal axes of the conventional cell.", "Spin–orbit coupling changes the gap by at most a third, and on average narrows the direct gaps by under a third of the least one, so the bands are taken not to be inverted by it."]}, "run_times": {"relaxation_and_ground_state": ["The learned potential PET-MAD, first guess at the structure, which DFT may not use (12 atoms): 16 s on 4 vCPUs (Intel Xeon).", "r²SCAN+rVV10 single point, 8 runs (12 atoms): from 7 s (16 k-points, light settings) to 27 s (24 k-points, spin-polarised) on 4 vCPUs (Intel Xeon), summing to 1.9 min.", "r²SCAN+rVV10 single point, 20 runs (spin-polarised, light settings): from 7 s to 13 s (both of those: 24 atoms, 8 k-points) on 16 vCPUs, summing to 3.4 min.", "r²SCAN+rVV10 relaxation, 12 runs (spin-polarised): from 8 s (12 atoms, 24 k-points, 2 steps) to 66 s (24 atoms, 12 k-points, 9 steps) on 16 vCPUs (Intel Xeon), summing to 4.8 min.", "r²SCAN+rVV10 single point with band energies, 4 runs (12 atoms, spin-polarised): from 10 s (16 k-points, bands at 14 k-points) to 42 s (90 k-points, bands at 74 k-points) on 16 vCPUs (Intel Xeon), summing to 91 s.", "r²SCAN+rVV10+SOC single point with band energies, 2 runs (12 atoms, 16 k-points): 17 s (with a search for the band edges over many further k-points) and 35 s (bands at 14 k-points) on 16 vCPUs (Intel Xeon).", "Together these used 3.0 vCPU-hours."]}}